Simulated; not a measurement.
{"material": "amorphous La₅₀Nb₂₄Zr₂₁Hf₅ oxide", "nominal_atomic_percent": {"Hf": 1.74, "La": 17.42, "Nb": 8.36, "O": 65.16, "Zr": 7.32}, "how_its_cells_were_made": "The learned potential PET-MAD-S 1.6 cooled 6 melts of about 101 atoms (starting temperature 3900 to 4400 K) at 85 to 98 K/ps, with its pressure corrected to DFT's, to 45% of their starting temperature, and then to 300 K in a few ps. VASP, in r²SCAN+rVV10 without spin, then relaxed each glass's atoms and volume at 0 K. Springs kept the hot anions from pairing. So fast a quench leaves more disorder than a real glass has, and the composition may really crystallise or unmix.", "cell": "Number 6 of 6. One cell's values scatter about the glass's.", "atoms_in_the_cell": {"Hf": 2, "La": 17, "Nb": 9, "O": 66, "Zr": 7}, "structure": {"method": "A learned potential's quench, last relaxed in r²SCAN+rVV10 by our DFT code.", "cubic_cell_side_angstrom": 11.475, "positions_angstrom": {"Hf": [[7.92, 8.72, 8.69], [0.0, 5.4, 4.34]], "La": [[0.69, 7.08, 7.72], [8.74, 4.44, 1.8], [6.11, 2.6, 3.98], [3.21, 10.14, 6.02], [1.26, 4.47, 0.72], [3.49, 5.46, 5.7], [0.19, 10.97, 3.72], [8.57, 8.48, 2.27], [6.35, 2.25, 11.24], [4.64, 10.4, 10.22], [0.94, 2.47, 6.84], [7.13, 10.86, 6.04], [4.86, 10.13, 2.65], [10.96, 10.51, 7.57], [9.76, 3.52, 9.53], [0.33, 9.66, 0.4], [6.68, 5.66, 10.06]], "Nb": [[8.64, 11.45, 10.03], [9.54, 7.88, 5.47], [3.5, 7.38, 0.05], [2.63, 2.41, 3.94], [8.56, 0.5, 2.32], [5.6, 6.14, 2.31], [1.26, 1.71, 10.06], [4.47, 1.56, 7.64], [10.37, 6.83, 10.56]], "O": [[8.25, 1.65, 9.35], [3.46, 8.13, 9.76], [2.69, 2.62, 11.25], [5.13, 3.86, 10.16], [10.18, 3.36, 6.71], [5.32, 1.09, 9.23], [10.86, 5.6, 9.1], [4.35, 7.65, 6.13], [5.92, 4.29, 2.21], [5.38, 1.04, 6.09], [4.55, 9.98, 7.92], [0.05, 1.24, 8.66], [10.33, 10.69, 10.09], [2.8, 0.8, 7.62], [4.29, 9.04, 0.65], [8.66, 7.21, 9.87], [7.64, 2.27, 2.12], [8.08, 8.92, 4.73], [2.89, 9.27, 3.79], [10.1, 7.99, 0.6], [1.95, 1.01, 4.98], [7.81, 3.42, 5.37], [7.22, 10.67, 2.49], [6.2, 7.99, 9.55], [2.31, 5.52, 7.67], [4.07, 3.34, 7.42], [0.17, 8.04, 9.91], [0.79, 5.76, 2.58], [10.48, 5.2, 0.2], [4.76, 0.44, 0.63], [10.67, 9.37, 5.33], [8.0, 0.89, 4.41], [4.03, 3.45, 4.58], [3.66, 6.62, 2.29], [10.05, 4.02, 3.93], [7.52, 6.35, 1.66], [1.4, 3.84, 4.87], [8.0, 3.92, 11.11], [3.97, 1.27, 3.06], [9.61, 8.25, 7.46], [8.51, 10.63, 8.04], [7.27, 10.15, 10.2], [7.86, 6.56, 5.69], [1.83, 7.75, 0.84], [2.12, 0.12, 10.72], [10.16, 1.39, 3.14], [5.51, 5.94, 4.31], [10.5, 6.09, 6.12], [6.71, 8.51, 7.1], [4.85, 5.88, 8.39], [1.4, 9.34, 7.18], [9.98, 7.0, 3.81], [1.62, 11.28, 1.85], [1.54, 6.74, 4.93], [8.38, 0.63, 0.34], [9.87, 10.57, 1.99], [6.11, 8.03, 2.98], [11.46, 2.48, 11.15], [1.79, 3.2, 8.95], [2.73, 5.62, 10.76], [5.46, 9.81, 4.94], [5.17, 6.42, 0.34], [1.87, 2.7, 2.27], [10.75, 0.82, 5.84], [0.36, 8.89, 2.7], [8.1, 4.75, 8.28]], "Zr": [[4.81, 7.91, 8.12], [3.48, 4.54, 9.18], [6.2, 7.76, 5.07], [8.72, 4.86, 6.46], [2.91, 1.11, 1.12], [9.55, 2.22, 4.93], [1.86, 7.68, 3.03]]}}, "density": {"method": "The volume that VASP's r²SCAN+rVV10 gave after the learned potential's quench.", "known_error": "It was 4% from the measured density (root mean square) in 45 oxide glasses and dense films.", "g_per_cm3": 5.77}, "thermal_conductivity": {"method": "Calculated by the harmonic theory of Allen and Feldman, in r²SCAN+rVV10 without spin, by our plane-wave PAW DFT code. That relaxed the cell's atoms again at its volume, to 0.003 eV/Å, and found its force constants by perturbation theory, at 500 eV and Γ. They were interpolated to 4×4×4 wavevectors, with the long-ranged forces of the Born charges. A mode's diffusivity sums its couplings to the others by the heat flux, and we gave that sum's delta function a Gaussian's standard deviation of 0.97 meV, which is four spacings of the lower half of the modes. The modes have Bose–Einstein statistics, and the structure is frozen at every temperature. Anharmonicity, the long free paths of sound waves, any electrons' heat and a film's interfaces are left out.", "known_error": "It usually reads low, and it failed its check on films. For about 55 bulk oxide glasses at room temperature, it gave a median 0.8 of the measured value, and 0.65 to 1.1 for eight in ten. About a quarter of those were measured as diffusivities, which we multiplied by our own heat capacities. For 19 oxide and nitride films the median was 0.8 too, but that range was 0.5 to 1.6, and it predicted the changes between one laboratory's films no better than assuming none. In–Zn and In–Ga–Zn oxides read 0.45 to 0.75, and no oxide of Hf or Zr could be checked. Other temperatures are nearly unchecked, and the cold values can be much lower still, as Si₃N₄'s was at 100 K.", "at_300_k_w_per_m_k": 0.744, "along_x_y_and_z_at_300_k_w_per_m_k": [0.664, 0.755, 0.812], "by_temperature_w_per_m_k": {"100 K": 0.401, "150 K": 0.535, "200 K": 0.63, "250 K": 0.697, "300 K": 0.744, "400 K": 0.801, "500 K": 0.833, "600 K": 0.852}}, "dielectric_response": {"method": "Perturbation theory in r²SCAN+rVV10 by our DFT code, on a shifted 2×2×2 mesh, with the ions' part from the harmonic modes at Γ. One soft mode can dominate that part in a cell.", "known_error": "These weren't themselves checked against measurements. In 356 oxide cells both constants were a median 2% above those of a method in VASP, whose static constant erred by about 25% against measured oxides. That one was 1.6 to 1.8 times too high for five of nine films with much La or Zr, and only 0.4 to 0.6 of the four highest measured constants, those of Nb₂O₅, SrTa₂O₆, LaLuO₃ and a bismuth borate.", "electronic_dielectric_constant": 4.28, "static_dielectric_constant": 22.7, "mean_born_charges_e": {"Hf": 4.87, "La": 4.32, "Nb": 5.37, "O": -2.51, "Zr": 4.9}}, "run_times": ["r²SCAN+rVV10 relaxation, perturbation theory with a field and Allen–Feldman sums in our DFT code (101 atoms): 667 s on 16 vCPUs (AMD EPYC)."]}